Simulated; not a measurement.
{"material": "Sn(100) on Zr-ended CaZrO₃(010) (orthorhombic perovskite structure)", "family": "metal films on oxides and halides", "design": {"metal": "Sn(100)", "substrate": "CaZrO3(010):Zr"}, "interface": "Sn(100) on Zr-ended CaZrO₃(010) (orthorhombic perovskite structure)", "metal_structure": "β-tin", "model": "A clean film on a clean face, at 0 K. It is strained to a common cell with at least six of its atoms to a layer, and never to a smaller one or a multiple of that, even where the two lattices match, so it usually meets the face at many different sites. The work of adhesion is the work to part them, or twice the metal's surface energy if that is less. The contact angle follows from it by the Young–Dupré equation.", "method": "r²SCAN+rVV10 with PAW at 450 eV, in the DFT code. The learned potential PET-MAD searched for the face's reconstruction and the film's placing, and DFT relaxed the lowest that it found, with the ceramic's lower half held and the film's outer layers rigid. There is no dipole correction. Each material's crystal and surface energy, and an insulator's band edges, were calculated once beforehand, and aren't among this design's timed runs.", "check_against_measurements": {"summary": "The work of adhesion was compared with published wetting, mostly read at second hand (Harding 1970, Ogino 1973, Li 1992, Gladkikh 2015, and others). Nearly all is of liquid drops, whose works were divided by 0.78, the median ratio of the liquids' measured tensions to the calculated surface energies. On 46 pairs, changes were 0.73 J/m² off, against 0.84 for predicting none, but changes of substrate alone were no better than predicting none, and Fe, Co and Ni on silica came out about 1 J/m² too low. So the least change is supported only for a change of metal. A single contact angle, fitted to all pairs, does better, at 0.60. Pairs that reacted in the laboratory were left out, though some are allowed here, such as Ti on MgO. The angle was not scored, and the height and the barrier are unchecked. Three pairs that were found later, on Y₂O₃ and BaTiO₃, were missed by 0.4 to 0.6 J/m², and leave those figures nearly as they are. Only 16 of the listed crystals were compared, so the rest are unchecked, as are films of Sb, Bi and compounds.", "properties": {"work of adhesion": {"bar": "missed, with an error in a change of 0.73 J/m² where at most 0.45 was allowed, and 73% of signs right where 80% were needed", "least_change_taken_as_resolved": "0.8 J/m²"}}, "failed": {"a work of adhesion's change between two substrates": "an error in a change of 0.68 J/m², against a bar of 0.45 and 0.60 for predicting no change"}}, "warnings": ["This face's ending names its highest atoms, or an ionic crystal's highest cation, which needn't make up its whole outer plane."], "work_of_adhesion_J_per_m2": 0.7, "work_to_part_J_per_m2": 0.7, "work_to_part_before_sides_relax_J_per_m2": 1.02, "work_to_part_by_PET_MAD_J_per_m2": 0.42, "given_back_as_sides_relax_J_per_m2": {"film": 0.07, "ceramic": 0.25}, "contact_angle_degrees": 80, "metal_surface_energy_J_per_m2": 0.59, "ceramic_surface_energy_mean_of_both_faces_J_per_m2": 1.48, "first_layer_above_highest_ceramic_atom_angstrom": 2.34, "first_layer_to_nearest_ceramic_atom": {"Sn–Ca": {"least_angstrom": 4.71, "mean_angstrom": 5.08, "film_atoms": 10, "film_atoms_near_the_least": 6, "near_means_within_angstrom": 0.35}, "Sn–O": {"least_angstrom": 2.27, "mean_angstrom": 2.96, "film_atoms": 10, "film_atoms_near_the_least": 4, "near_means_within_angstrom": 0.35}, "Sn–Zr": {"least_angstrom": 3.27, "mean_angstrom": 3.41, "film_atoms": 10, "film_atoms_near_the_least": 9, "near_means_within_angstrom": 0.35}}, "in_the_top_angstrom_of_a_cell_of_the_bare_face": "4 O and 2 Zr", "area_angstrom2": 96.1, "film_principal_strains": [0.0583, -0.0191], "angle_as_laid_between_film_shortest_in_plane_bond_and_face_shortest_repeat_degrees": 73.8, "k_mesh": [5, 2, 1], "electron_barrier_with_HSE06_edges_eV": 1.93, "ceramic_HSE06_gap_on_its_mesh_eV": 5.66, "barrier_range_over_the_middle_atoms_eV": 0.15, "barrier_definition": "The bulk's HSE06 conduction edge, lined up on the electrostatic potential at the slab's middle atoms, less the slab's r²SCAN+rVV10 Fermi level. The range is the span of those atoms' line-ups. That span is between single sites of a thin, relaxed slab, and isn't the mean's error. In 173 test designs the innermost atoms alone moved the mean by at most about 0.25 eV.", "bulk_HSE06_and_r2SCAN_edges_seconds_on_16_CPUs": 69, "crystals": ["CaZrO₃ is indexed in Pnma, with a = 5.755 Å, b = 7.991 Å, c = 5.565 Å, as DFT relaxed it. It started from the Crystallography Open Database's entry 1532747, which PET-MAD relaxed first."], "structure_relaxed_by_PET_MAD": {"cell_angstrom": [[0.0, 5.755, 0.0], [-16.694, 0.0, 0.0], [0.0, 0.0, 36.676]], "elements": ["Ca", "Ca", "Ca", "Ca", "Ca", "Ca", "O", "O", "O", "O", "O", "O", "O", "O", "O", "O", "O", "O", "Zr", "Zr", "Zr", "Zr", "Zr", "Zr", "O", "O", "O", "O", "O", "O", "Ca", "Ca", "Ca", "Ca", "Ca", "Ca", "O", "O", "O", "O", "O", "O", "O", "O", "O", "O", "O", "O", "Zr", "Zr", "Zr", "Zr", "Zr", "Zr", "O", "O", "O", "O", "O", "O", "Ca", "Ca", "Ca", "Ca", "Ca", "Ca", "O", "O", "O", "O", "O", "O", "O", "O", "O", "O", "O", "O", "Zr", "Zr", "Zr", "Zr", "Zr", "Zr", "O", "O", "O", "O", "O", "O", "Ca", "Ca", "Ca", "Ca", "Ca", "Ca", "O", "O", "O", "O", "O", "O", "O", "O", "O", "O", "O", "O", "Zr", "Zr", "Zr", "Zr", "Zr", "Zr", "O", "O", "O", "O", "O", "O", "Sn", "Sn", "Sn", "Sn", "Sn", "Sn", "Sn", "Sn", "Sn", "Sn", "Sn", "Sn", "Sn", "Sn", "Sn", "Sn", "Sn", "Sn", "Sn", "Sn", "Sn", "Sn", "Sn", "Sn", "Sn", "Sn", "Sn", "Sn", "Sn", "Sn", "Sn", "Sn", "Sn", "Sn", "Sn", "Sn", "Sn", "Sn", "Sn", "Sn"], "positions_angstrom": [[-8.213, 0.357, 5.663], [-2.648, 0.357, 5.663], [-13.778, 0.357, 5.663], [-11.264, 3.235, 5.663], [-5.7, 3.235, 5.663], [-0.135, 3.235, 5.663], [-7.806, 2.582, 5.5], [-2.242, 2.582, 5.5], [-13.371, 2.582, 5.5], [-6.106, 5.46, 5.5], [-0.542, 5.46, 5.5], [-11.671, 5.46, 5.5], [-9.388, 4.65, 7.01], [-3.823, 4.65, 7.01], [-14.953, 4.65, 7.01], [-10.09, 1.773, 7.01], [-4.525, 1.773, 7.01], [-15.654, 1.773, 7.01], [-8.366, 2.894, 7.43], [-2.801, 2.894, 7.43], [-13.931, 2.894, 7.43], [-11.111, 0.017, 7.43], [-5.546, 0.017, 7.43], [-16.676, 0.017, 7.43], [-7.308, 1.076, 7.862], [-1.744, 1.076, 7.862], [-12.873, 1.076, 7.862], [-6.604, 3.954, 7.862], [-1.04, 3.954, 7.862], [-12.169, 3.954, 7.862], [-8.279, 5.451, 9.476], [-2.714, 5.451, 9.476], [-13.844, 5.451, 9.476], [-5.633, 2.574, 9.476], [-0.068, 2.574, 9.476], [-11.198, 2.574, 9.476], [-8.947, 3.121, 9.471], [-3.382, 3.121, 9.471], [-14.512, 3.121, 9.471], [-10.53, 0.243, 9.471], [-4.966, 0.243, 9.471], [-16.095, 0.243, 9.471], [-6.661, 4.028, 11.0], [-1.097, 4.028, 11.0], [-12.226, 4.028, 11.0], [-7.251, 1.15, 11.0], [-1.686, 1.15, 11.0], [-12.815, 1.15, 11.0], [-11.126, 5.753, 11.458], [-5.561, 5.753, 11.458], [-16.691, 5.753, 11.458], [-8.351, 2.876, 11.458], [-2.786, 2.876, 11.458], [-13.915, 2.876, 11.458], [-10.034, 1.729, 11.929], [-4.469, 1.729, 11.929], [-15.599, 1.729, 11.929], [-9.443, 4.607, 11.929], [-3.878, 4.607, 11.929], [-15.007, 4.607, 11.929], [-8.423, 0.29, 13.482], [-2.854, 0.288, 13.465], [-13.998, 0.297, 13.466], [-11.043, 3.175, 13.466], [-5.492, 3.166, 13.465], [-16.619, 3.168, 13.482], [-7.761, 2.637, 13.484], [-2.162, 2.613, 13.464], [-13.305, 2.636, 13.497], [-6.185, 5.49, 13.464], [-0.584, 5.516, 13.485], [-11.736, 5.513, 13.498], [-9.463, 4.596, 15.047], [-3.891, 4.575, 14.997], [-14.988, 4.61, 15.036], [-10.049, 1.73, 15.032], [-4.454, 1.698, 14.998], [-15.576, 1.719, 15.046], [-8.333, 2.87, 15.471], [-2.765, 2.875, 15.448], [-13.904, 2.892, 15.476], [-11.136, 0.015, 15.476], [-5.58, -0.004, 15.448], [-0.011, -0.007, 15.473], [-7.292, 1.115, 15.882], [-1.676, 1.126, 15.938], [-12.789, 1.19, 15.994], [-6.668, 4.003, 15.937], [-1.052, 3.993, 15.881], [-12.25, 4.068, 15.996], [-8.232, 5.455, 17.522], [-2.748, 5.486, 17.546], [-13.791, 5.496, 17.537], [-5.597, 2.608, 17.543], [-0.118, 2.578, 17.522], [-11.251, 2.618, 17.538], [-8.973, 3.095, 17.524], [-3.316, 3.076, 17.443], [-14.525, 3.125, 17.546], [-10.518, 0.249, 17.545], [-5.027, 0.194, 17.443], [-16.068, 0.219, 17.526], [-6.75, 4.139, 18.98], [-1.157, 4.131, 18.905], [-12.329, 4.18, 19.002], [-7.189, 1.252, 18.901], [-1.593, 1.264, 18.979], [-12.71, 1.302, 18.997], [-11.083, 5.745, 19.471], [-5.488, 5.749, 19.441], [-16.731, 5.711, 19.423], [-8.307, 2.832, 19.421], [-2.858, 2.872, 19.443], [-13.96, 2.866, 19.473], [-10.041, 1.789, 20.002], [-4.533, 1.806, 19.591], [-15.682, 1.816, 19.871], [-9.35, 4.7, 19.858], [-3.812, 4.684, 19.601], [-14.995, 4.668, 20.002], [-8.714, 4.854, 22.051], [-11.905, 4.793, 22.462], [-15.086, 4.822, 22.244], [-18.568, 4.896, 22.308], [-21.839, 4.84, 22.545], [-9.917, 1.949, 22.246], [-13.087, 1.913, 22.449], [-16.305, 1.968, 22.077], [-19.842, 1.961, 22.54], [-23.118, 2.015, 22.304], [-7.029, 1.923, 25.209], [-10.266, 1.949, 25.397], [-13.73, 1.952, 25.288], [-16.952, 1.924, 25.33], [-20.382, 1.976, 25.384], [-8.025, 4.802, 25.327], [-11.232, 4.83, 25.292], [-14.708, 4.824, 25.398], [-17.949, 4.797, 25.208], [-21.271, 4.853, 25.388], [-8.73, 4.822, 28.243], [-12.069, 4.822, 28.243], [-15.408, 4.822, 28.243], [-18.746, 4.822, 28.243], [-22.085, 4.822, 28.243], [-9.565, 1.944, 28.243], [-12.904, 1.944, 28.243], [-16.242, 1.944, 28.243], [-19.581, 1.944, 28.243], [-22.92, 1.944, 28.243], [-7.06, 1.944, 31.176], [-10.399, 1.944, 31.176], [-13.738, 1.944, 31.176], [-17.077, 1.944, 31.176], [-20.416, 1.944, 31.176], [-7.895, 4.822, 31.176], [-11.234, 4.822, 31.176], [-14.573, 4.822, 31.176], [-17.912, 4.822, 31.176], [-21.251, 4.822, 31.176]]}, "structure_relaxed_by_DFT": {"cell_angstrom": [[0.0, 5.755, 0.0], [-16.694, 0.0, 0.0], [0.0, 0.0, 36.676]], "elements": ["Ca", "Ca", "Ca", "Ca", "Ca", "Ca", "O", "O", "O", "O", "O", "O", "O", "O", "O", "O", "O", "O", "Zr", "Zr", "Zr", "Zr", "Zr", "Zr", "O", "O", "O", "O", "O", "O", "Ca", "Ca", "Ca", "Ca", "Ca", "Ca", "O", "O", "O", "O", "O", "O", "O", "O", "O", "O", "O", "O", "Zr", "Zr", "Zr", "Zr", "Zr", "Zr", "O", "O", "O", "O", "O", "O", "Ca", "Ca", "Ca", "Ca", "Ca", "Ca", "O", "O", "O", "O", "O", "O", "O", "O", "O", "O", "O", "O", "Zr", "Zr", "Zr", "Zr", "Zr", "Zr", "O", "O", "O", "O", "O", "O", "Ca", "Ca", "Ca", "Ca", "Ca", "Ca", "O", "O", "O", "O", "O", "O", "O", "O", "O", "O", "O", "O", "Zr", "Zr", "Zr", "Zr", "Zr", "Zr", "O", "O", "O", "O", "O", "O", "Sn", "Sn", "Sn", "Sn", "Sn", "Sn", "Sn", "Sn", "Sn", "Sn", "Sn", "Sn", "Sn", "Sn", "Sn", "Sn", "Sn", "Sn", "Sn", "Sn", "Sn", "Sn", "Sn", "Sn", "Sn", "Sn", "Sn", "Sn", "Sn", "Sn", "Sn", "Sn", "Sn", "Sn", "Sn", "Sn", "Sn", "Sn", "Sn", "Sn"], "positions_angstrom": [[-8.213, 0.357, 5.663], [-2.648, 0.357, 5.663], [-13.778, 0.357, 5.663], [-11.264, 3.235, 5.663], [-5.7, 3.235, 5.663], [-0.135, 3.235, 5.663], [-7.806, 2.582, 5.5], [-2.242, 2.582, 5.5], [-13.371, 2.582, 5.5], [-6.106, 5.46, 5.5], [-0.542, 5.46, 5.5], [-11.671, 5.46, 5.5], [-9.388, 4.65, 7.01], [-3.823, 4.65, 7.01], [-14.953, 4.65, 7.01], [-10.09, 1.773, 7.01], [-4.525, 1.773, 7.01], [-15.654, 1.773, 7.01], [-8.366, 2.894, 7.43], [-2.801, 2.894, 7.43], [-13.931, 2.894, 7.43], [-11.111, 0.017, 7.43], [-5.546, 0.017, 7.43], [-16.676, 0.017, 7.43], [-7.308, 1.076, 7.862], [-1.744, 1.076, 7.862], [-12.873, 1.076, 7.862], [-6.604, 3.954, 7.862], [-1.04, 3.954, 7.862], [-12.169, 3.954, 7.862], [-8.279, 5.451, 9.476], [-2.714, 5.451, 9.476], [-13.844, 5.451, 9.476], [-5.633, 2.574, 9.476], [-0.068, 2.574, 9.476], [-11.198, 2.574, 9.476], [-8.947, 3.121, 9.471], [-3.382, 3.121, 9.471], [-14.512, 3.121, 9.471], [-10.53, 0.243, 9.471], [-4.966, 0.243, 9.471], [-16.095, 0.243, 9.471], [-6.661, 4.028, 11.0], [-1.097, 4.028, 11.0], [-12.226, 4.028, 11.0], [-7.251, 1.15, 11.0], [-1.686, 1.15, 11.0], [-12.815, 1.15, 11.0], [-11.126, 5.753, 11.458], [-5.561, 5.753, 11.458], [-16.691, 5.753, 11.458], [-8.351, 2.876, 11.458], [-2.786, 2.876, 11.458], [-13.915, 2.876, 11.458], [-10.034, 1.729, 11.929], [-4.469, 1.729, 11.929], [-15.599, 1.729, 11.929], [-9.443, 4.607, 11.929], [-3.878, 4.607, 11.929], [-15.007, 4.607, 11.929], [-8.429, 0.295, 13.48], [-2.861, 0.292, 13.464], [-14.002, 0.302, 13.463], [-11.04, 3.18, 13.463], [-5.485, 3.169, 13.464], [-16.613, 3.174, 13.48], [-7.756, 2.644, 13.473], [-2.158, 2.618, 13.454], [-13.303, 2.641, 13.484], [-6.189, 5.495, 13.454], [-0.592, 5.522, 13.474], [-11.74, 5.518, 13.484], [-9.47, 4.591, 15.025], [-3.902, 4.567, 14.976], [-15.002, 4.601, 15.003], [-10.04, 1.724, 15.003], [-4.446, 1.69, 14.978], [-15.572, 1.713, 15.024], [-8.336, 2.87, 15.455], [-2.767, 2.875, 15.434], [-13.908, 2.896, 15.459], [-11.134, 0.018, 15.459], [-5.58, -0.004, 15.434], [-0.011, -0.007, 15.457], [-7.288, 1.119, 15.871], [-1.671, 1.131, 15.935], [-12.788, 1.193, 15.977], [-6.677, 4.008, 15.934], [-1.059, 3.996, 15.872], [-12.255, 4.071, 15.978], [-8.222, 5.453, 17.504], [-2.737, 5.483, 17.543], [-13.77, 5.495, 17.524], [-5.61, 2.604, 17.54], [-0.127, 2.576, 17.507], [-11.272, 2.618, 17.524], [-8.992, 3.09, 17.499], [-3.324, 3.069, 17.426], [-14.534, 3.129, 17.52], [-10.509, 0.252, 17.519], [-5.023, 0.188, 17.426], [-16.05, 0.213, 17.501], [-6.765, 4.138, 18.973], [-1.159, 4.134, 18.881], [-12.333, 4.182, 18.982], [-7.19, 1.254, 18.879], [-1.582, 1.263, 18.974], [-12.707, 1.305, 18.98], [-11.069, 5.733, 19.434], [-5.49, 5.743, 19.408], [-16.704, 5.708, 19.381], [-8.337, 2.83, 19.378], [-2.86, 2.866, 19.408], [-13.971, 2.854, 19.433], [-10.034, 1.772, 20.011], [-4.531, 1.8, 19.582], [-15.666, 1.796, 19.858], [-9.373, 4.674, 19.852], [-3.817, 4.678, 19.589], [-15.003, 4.651, 20.011], [-8.836, 4.851, 22.139], [-11.98, 4.821, 22.494], [-15.154, 4.841, 22.266], [-18.63, 4.877, 22.316], [-21.888, 4.82, 22.538], [-9.863, 1.962, 22.269], [-13.027, 1.946, 22.486], [-16.186, 1.974, 22.15], [-19.789, 1.95, 22.539], [-23.058, 1.994, 22.308], [-7.038, 1.934, 25.18], [-10.264, 1.951, 25.352], [-13.753, 1.951, 25.277], [-16.927, 1.94, 25.275], [-20.342, 1.98, 25.352], [-8.055, 4.81, 25.265], [-11.238, 4.835, 25.281], [-14.716, 4.824, 25.352], [-17.939, 4.821, 25.183], [-21.339, 4.857, 25.351], [-8.73, 4.831, 28.216], [-12.069, 4.831, 28.216], [-15.408, 4.831, 28.216], [-18.746, 4.831, 28.216], [-22.085, 4.831, 28.216], [-9.564, 1.954, 28.216], [-12.903, 1.954, 28.216], [-16.242, 1.954, 28.216], [-19.581, 1.954, 28.216], [-22.92, 1.954, 28.216], [-7.06, 1.954, 31.15], [-10.399, 1.954, 31.15], [-13.738, 1.954, 31.15], [-17.077, 1.954, 31.15], [-20.416, 1.954, 31.15], [-7.895, 4.831, 31.15], [-11.234, 4.831, 31.15], [-14.573, 4.831, 31.15], [-17.912, 4.831, 31.15], [-21.25, 4.831, 31.15]]}, "run_times": ["search of a film's placings with PET-MAD (160 atoms): 98 s on 16 vCPUs (Intel Xeon).", "r²SCAN+rVV10 relaxation of a slab, 5 runs (40 to 160 atoms): 109 to 1,093 s each on 16 vCPUs (AMD EPYC, Intel Xeon).", "r²SCAN+rVV10 levels of a slab (160 atoms): 190 s on 16 vCPUs (AMD EPYC)."]}